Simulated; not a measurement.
{"formula": "Sr3GeO5", "space_group": "P4/ncc", "property": "infrared spectrum", "method": {"name": "r²SCAN, from the harmonic vibrations at Γ and the Born charges", "program": "dft", "known_error": "In our tests of r²SCAN on 200 measured infrared and Raman lines of 41 crystals, half of the frequencies were within 1.6% and nine in ten within 7%, soft ones worst, but no intensity was compared with a measurement."}, "notes": ["By symmetry, the optical modes are 6A1g + 6B1g + 5B2g + 15Eg, seen in Raman spectra alone; 7A2u + 14Eu, seen in infrared spectra alone; and 7A1u + 7A2g + 5B1u + 4B2u, seen in neither.", "Only a few kinds of bond are examined in naming a mode's motion, so it may also stretch others.", "The lines are at their harmonic, transverse frequencies. Stability away from Γ wasn't calculated. Intensities are areas, averaged over directions and for a mole of the formula as it's written. A relative one has the largest as 100, and is null where symmetry forbids the line. Brackets give the direction of the field that is absorbed. Only the main shares of the kinetic energy are given.", "The remaining notes are on the crystal's structure and ground state.", "The gap in r²SCAN is typically 20 to 30% too narrow, by our tests."], "caution": "Some of these results are doubtful; see the notes after them.", "structure": {"origin_choice": 2, "cell": {"a": 7.073, "c": 11.117}, "sites": [["Sr", "4c", 0.25, 0.25, -0.0114], ["Sr", "8f", 0.0559, 0.9441, 0.25], ["Ge", "4b", 0.75, 0.25, 0], ["O", "4c", 0.25, 0.25, 0.2079], ["O", "16g", 0.163, 0.5755, 0.4023]], "relaxed_in": "r²SCAN", "starting_structure": "a calculated one from the Materials Project"}, "values": {"infrared_active_lines": 21, "strongest_line_cm-1": 255, "its_intensity_km_per_mol": 841, "total_intensity_km_per_mol": 5032, "highest_polar_longitudinal_frequency_cm-1": 805, "lines": [{"frequency_cm-1": 48, "symmetry": "Eg", "relative_intensity": null, "raman_active": true, "kinetic_energy": "Sr 67%, O 27%"}, {"frequency_cm-1": 61, "symmetry": "Eu (⊥ c)", "relative_intensity": 0, "raman_active": false, "kinetic_energy": "Sr 51%, O 35%"}, {"frequency_cm-1": 70, "symmetry": "B1g", "relative_intensity": null, "raman_active": true, "kinetic_energy": "Sr 99%"}, {"frequency_cm-1": 73, "symmetry": "B1u", "relative_intensity": null, "raman_active": false, "kinetic_energy": "Sr 100%"}, {"frequency_cm-1": 74, "symmetry": "A2g", "relative_intensity": null, "raman_active": false, "kinetic_energy": "Sr 93%"}, {"frequency_cm-1": 77, "symmetry": "Eg", "relative_intensity": null, "raman_active": true, "kinetic_energy": "Sr 65%, O 20%"}, {"frequency_cm-1": 79, "symmetry": "Eu (⊥ c)", "relative_intensity": 2, "raman_active": false, "kinetic_energy": "Sr 70%, O 26%"}, {"frequency_cm-1": 82, "symmetry": "A1u", "relative_intensity": null, "raman_active": false, "kinetic_energy": "Sr 85%, O 15%"}, {"frequency_cm-1": 86, "symmetry": "Eg", "relative_intensity": null, "raman_active": true, "kinetic_energy": "Sr 95%"}, {"frequency_cm-1": 100, "symmetry": "A1g", "relative_intensity": null, "raman_active": true, "kinetic_energy": "Sr 79%, O 21%"}, {"frequency_cm-1": 109, "symmetry": "Eg", "relative_intensity": null, "raman_active": true, "kinetic_energy": "Sr 51%, Ge 34%, O 15%"}, {"frequency_cm-1": 124, "symmetry": "B1u", "relative_intensity": null, "raman_active": false, "kinetic_energy": "Sr 82%, O 18%"}, {"frequency_cm-1": 124, "symmetry": "Eu (⊥ c)", "relative_intensity": 30, "raman_active": false, "kinetic_energy": "Sr 82%"}, {"frequency_cm-1": 136, "symmetry": "A1g", "relative_intensity": null, "raman_active": true, "kinetic_energy": "Sr 97%"}, {"frequency_cm-1": 139, "symmetry": "B1g", "relative_intensity": null, "raman_active": true, "kinetic_energy": "Sr 99%"}, {"frequency_cm-1": 140, "symmetry": "A1u", "relative_intensity": null, "raman_active": false, "kinetic_energy": "Sr 96%"}, {"frequency_cm-1": 145, "symmetry": "B2g", "relative_intensity": null, "raman_active": true, "kinetic_energy": "Sr 46%, Ge 37%, O 16%"}, {"frequency_cm-1": 147, "symmetry": "A2u (∥ c)", "relative_intensity": 6, "raman_active": false, "kinetic_energy": "Sr 76%"}, {"frequency_cm-1": 150, "symmetry": "Eg", "relative_intensity": null, "raman_active": true, "kinetic_energy": "Sr 87%"}, {"frequency_cm-1": 152, "symmetry": "Eu (⊥ c)", "relative_intensity": 7, "raman_active": false, "kinetic_energy": "Sr 78%"}, {"frequency_cm-1": 163, "symmetry": "A2g", "relative_intensity": null, "raman_active": false, "kinetic_energy": "Sr 88%"}, {"frequency_cm-1": 169, "symmetry": "Eu (⊥ c)", "relative_intensity": 14, "raman_active": false, "kinetic_energy": "O 37%, Ge 32%, Sr 31%", "motion": "shifts GeO₄ groups"}, {"frequency_cm-1": 171, "symmetry": "A2u (∥ c)", "relative_intensity": 16, "raman_active": false, "kinetic_energy": "Sr 82%"}, {"frequency_cm-1": 177, "symmetry": "Eg", "relative_intensity": null, "raman_active": true, "kinetic_energy": "O 39%, Ge 35%, Sr 26%", "motion": "shifts GeO₄ groups"}, {"frequency_cm-1": 177, "symmetry": "B1g", "relative_intensity": null, "raman_active": true, "kinetic_energy": "Ge 57%, O 42%", "motion": "shifts GeO₄ groups"}, {"frequency_cm-1": 180, "symmetry": "A2g", "relative_intensity": null, "raman_active": false, "kinetic_energy": "Sr 60%, O 40%"}, {"frequency_cm-1": 185, "symmetry": "Eu (⊥ c)", "relative_intensity": 35, "raman_active": false, "kinetic_energy": "Sr 46%, O 40%"}, {"frequency_cm-1": 187, "symmetry": "A1u", "relative_intensity": null, "raman_active": false, "kinetic_energy": "Ge 59%, O 40%", "motion": "shifts GeO₄ groups"}, {"frequency_cm-1": 188, "symmetry": "Eu (⊥ c)", "relative_intensity": 3, "raman_active": false, "kinetic_energy": "O 59%, Sr 36%"}, {"frequency_cm-1": 189, "symmetry": "Eg", "relative_intensity": null, "raman_active": true, "kinetic_energy": "O 44%, Sr 41%, Ge 15%"}, {"frequency_cm-1": 193, "symmetry": "Eu (⊥ c)", "relative_intensity": 24, "raman_active": false, "kinetic_energy": "O 60%, Sr 37%"}, {"frequency_cm-1": 196, "symmetry": "B2u", "relative_intensity": null, "raman_active": false, "kinetic_energy": "Sr 78%, O 22%"}, {"frequency_cm-1": 203, "symmetry": "Eg", "relative_intensity": null, "raman_active": true, "kinetic_energy": "O 70%, Sr 28%"}, {"frequency_cm-1": 205, "symmetry": "A1g", "relative_intensity": null, "raman_active": true, "kinetic_energy": "O 77%, Sr 23%", "motion": "turns GeO₄ groups"}, {"frequency_cm-1": 206, "symmetry": "B1u", "relative_intensity": null, "raman_active": false, "kinetic_energy": "O 82%, Sr 18%", "motion": "turns GeO₄ groups"}, {"frequency_cm-1": 210, "symmetry": "A2u (∥ c)", "relative_intensity": 25, "raman_active": false, "kinetic_energy": "Sr 65%, O 25%"}, {"frequency_cm-1": 211, "symmetry": "Eg", "relative_intensity": null, "raman_active": true, "kinetic_energy": "O 71%, Sr 21%", "motion": "turns GeO₄ groups"}, {"frequency_cm-1": 215, "symmetry": "B2g", "relative_intensity": null, "raman_active": true, "kinetic_energy": "Sr 49%, O 29%, Ge 22%"}, {"frequency_cm-1": 217, "symmetry": "B2u", "relative_intensity": null, "raman_active": false, "kinetic_energy": "O 80%, Sr 20%", "motion": "turns GeO₄ groups"}, {"frequency_cm-1": 229, "symmetry": "A2g", "relative_intensity": null, "raman_active": false, "kinetic_energy": "O 60%, Sr 40%", "motion": "turns GeO₄ groups"}, {"frequency_cm-1": 255, "symmetry": "Eu (⊥ c)", "relative_intensity": 100, "raman_active": false, "kinetic_energy": "O 89%"}, {"frequency_cm-1": 258, "symmetry": "Eg", "relative_intensity": null, "raman_active": true, "kinetic_energy": "O 87%"}, {"frequency_cm-1": 284, "symmetry": "A2u (∥ c)", "relative_intensity": 60, "raman_active": false, "kinetic_energy": "O 93%"}, {"frequency_cm-1": 285, "symmetry": "A1u", "relative_intensity": null, "raman_active": false, "kinetic_energy": "O 76%", "motion": "bends GeO₄ groups"}, {"frequency_cm-1": 294, "symmetry": "Eu (⊥ c)", "relative_intensity": 12, "raman_active": false, "kinetic_energy": "O 89%"}, {"frequency_cm-1": 303, "symmetry": "A1g", "relative_intensity": null, "raman_active": true, "kinetic_energy": "O 99%"}, {"frequency_cm-1": 308, "symmetry": "B1g", "relative_intensity": null, "raman_active": true, "kinetic_energy": "O 98%", "motion": "bends GeO₄ groups"}, {"frequency_cm-1": 314, "symmetry": "Eg", "relative_intensity": null, "raman_active": true, "kinetic_energy": "O 85%"}, {"frequency_cm-1": 316, "symmetry": "B2g", "relative_intensity": null, "raman_active": true, "kinetic_energy": "O 99%", "motion": "bends GeO₄ groups"}, {"frequency_cm-1": 316, "symmetry": "B1u", "relative_intensity": null, "raman_active": false, "kinetic_energy": "O 100%", "motion": "bends GeO₄ groups"}, {"frequency_cm-1": 325, "symmetry": "A2u (∥ c)", "relative_intensity": 9, "raman_active": false, "kinetic_energy": "O 84%", "motion": "bends GeO₄ groups"}, {"frequency_cm-1": 333, "symmetry": "A2g", "relative_intensity": null, "raman_active": false, "kinetic_energy": "O 91%"}, {"frequency_cm-1": 342, "symmetry": "B2u", "relative_intensity": null, "raman_active": false, "kinetic_energy": "O 98%", "motion": "bends GeO₄ groups"}, {"frequency_cm-1": 351, "symmetry": "Eu (⊥ c)", "relative_intensity": 18, "raman_active": false, "kinetic_energy": "O 75%, Ge 23%", "motion": "bends GeO₄ groups"}, {"frequency_cm-1": 374, "symmetry": "A1u", "relative_intensity": null, "raman_active": false, "kinetic_energy": "O 96%"}, {"frequency_cm-1": 376, "symmetry": "Eu (⊥ c)", "relative_intensity": 21, "raman_active": false, "kinetic_energy": "O 80%, Ge 19%", "motion": "bends GeO₄ groups"}, {"frequency_cm-1": 378, "symmetry": "B1g", "relative_intensity": null, "raman_active": true, "kinetic_energy": "O 75%, Ge 24%", "motion": "bends GeO₄ groups"}, {"frequency_cm-1": 384, "symmetry": "Eg", "relative_intensity": null, "raman_active": true, "kinetic_energy": "O 77%, Ge 18%", "motion": "bends GeO₄ groups"}, {"frequency_cm-1": 390, "symmetry": "A1g", "relative_intensity": null, "raman_active": true, "kinetic_energy": "O 100%", "motion": "bends GeO₄ groups"}, {"frequency_cm-1": 391, "symmetry": "A2u (∥ c)", "relative_intensity": 20, "raman_active": false, "kinetic_energy": "O 76%, Ge 20%", "motion": "bends GeO₄ groups"}, {"frequency_cm-1": 401, "symmetry": "Eg", "relative_intensity": null, "raman_active": true, "kinetic_energy": "O 90%", "motion": "bends GeO₄ groups"}, {"frequency_cm-1": 408, "symmetry": "B2g", "relative_intensity": null, "raman_active": true, "kinetic_energy": "O 74%, Ge 23%", "motion": "bends GeO₄ groups"}, {"frequency_cm-1": 424, "symmetry": "A2g", "relative_intensity": null, "raman_active": false, "kinetic_energy": "O 90%"}, {"frequency_cm-1": 437, "symmetry": "A1u", "relative_intensity": null, "raman_active": false, "kinetic_energy": "O 90%", "motion": "bends GeO₄ groups"}, {"frequency_cm-1": 716, "symmetry": "Eu (⊥ c)", "relative_intensity": 34, "raman_active": false, "kinetic_energy": "O 84%, Ge 16%", "motion": "stretches Ge–O antisymmetrically"}, {"frequency_cm-1": 720, "symmetry": "Eg", "relative_intensity": null, "raman_active": true, "kinetic_energy": "O 82%, Ge 18%", "motion": "stretches Ge–O antisymmetrically"}, {"frequency_cm-1": 733, "symmetry": "Eu (⊥ c)", "relative_intensity": 88, "raman_active": false, "kinetic_energy": "O 85%, Ge 15%", "motion": "stretches Ge–O antisymmetrically"}, {"frequency_cm-1": 740, "symmetry": "Eg", "relative_intensity": null, "raman_active": true, "kinetic_energy": "O 83%, Ge 17%", "motion": "stretches Ge–O antisymmetrically"}, {"frequency_cm-1": 742, "symmetry": "B1g", "relative_intensity": null, "raman_active": true, "kinetic_energy": "O 82%, Ge 18%", "motion": "stretches Ge–O antisymmetrically"}, {"frequency_cm-1": 748, "symmetry": "B2g", "relative_intensity": null, "raman_active": true, "kinetic_energy": "O 82%, Ge 18%", "motion": "stretches Ge–O antisymmetrically"}, {"frequency_cm-1": 750, "symmetry": "A2u (∥ c)", "relative_intensity": 74, "raman_active": false, "kinetic_energy": "O 81%, Ge 18%", "motion": "stretches Ge–O antisymmetrically"}, {"frequency_cm-1": 772, "symmetry": "A1g", "relative_intensity": null, "raman_active": true, "kinetic_energy": "O 100%", "motion": "stretches Ge–O symmetrically"}, {"frequency_cm-1": 774, "symmetry": "B1u", "relative_intensity": null, "raman_active": false, "kinetic_energy": "O 100%", "motion": "stretches Ge–O symmetrically"}, {"frequency_cm-1": 776, "symmetry": "A2g", "relative_intensity": null, "raman_active": false, "kinetic_energy": "O 99%", "motion": "stretches Ge–O symmetrically"}, {"frequency_cm-1": 780, "symmetry": "B2u", "relative_intensity": null, "raman_active": false, "kinetic_energy": "O 100%", "motion": "stretches Ge–O symmetrically"}, {"frequency_cm-1": 803, "symmetry": "A1u", "relative_intensity": null, "raman_active": false, "kinetic_energy": "O 80%, Ge 20%", "motion": "stretches Ge–O antisymmetrically"}]}, "ground_state": {"method": "r²SCAN", "program": "dft", "energy_above_hull_meV_per_atom": 6, "magnetic_order": "none"}, "notes_on_the_results": {"notes": ["The second strongest line, at 733 cm⁻¹, is 88% as strong as the strongest, so a small error could make them change places.", "The Born charges, as means over directions and each element's atoms, are 2.47 for Sr, 2.95 for Ge and −2.07 for O. A line's dipole needn't follow from the mean Born charges, since their principal values run from −2.58 to −1.66 for O.", "The remaining notes are on the crystal's structure and ground state.", "The crystal's relaxation moved far from the starting structure."]}, "run_times": {"this_property": ["r²SCAN DFPT Γ-point phonons, permittivity and Born charges with their ground state (36 atoms, 16 k-points, further k-points of its own for the field's response): 82 s on 16 vCPUs (AMD EPYC)."]}}